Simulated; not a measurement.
{"formula": "TlAg2PdBr8", "space_group": "P2/m", "property": "band gap", "method": {"name": "HSE06, without phonons or spin–orbit coupling", "program": "dft", "known_error": "In our tests HSE06 and r²SCAN disagreed on which magnets are half-metals, as on Co₂MnSi and Co₂FeSi, and we have no test of one spin's gap against measurement."}, "notes": ["HSE06 exaggerates a metal's splitting of the spins, and can make a half-metal of one that really has no such gap, or no moments.", "The calculation keeps the crystal's symmetry, so it could miss a gap that needs orbitals or charges to order, or atoms to pair.", "Spin–orbit coupling, which is left out, can open a gap in a partly filled 4d or 5d shell.", "The remaining notes are on the crystal's structure and ground state.", "Without a U, r²SCAN+rVV10 can turn an insulating oxide or halide with moments into a metal.", "r²SCAN+rVV10 can give a metal moments that are too large, or that the real one lacks, and can choose the wrong order."], "caution": "The crystal's structure or ground state is in some doubt; see the notes after the results.", "values": {"band_gap_eV": 0.0, "gap_of_one_spin_eV": 0.59, "sizes_of_the_largest_moments_within_atomic_spheres_μB": {"Pd": 0.55}}, "structure": {"cell": {"a": 6.243, "b": 8.084, "c": 6.532, "beta": 92.13}, "sites": [["Tl", "1a", 0, 0, 0], ["Ag", "2l", 0.5, 0.263, 0.5], ["Pd", "1b", 0, 0.5, 0], ["Br", "2m", 0.2645, 0, 0.3405], ["Br", "2n", 0.2472, 0.5, 0.3169], ["Br", "4o", 0.2307, 0.2688, 0.8387]], "relaxed_in": "r²SCAN+rVV10", "starting_structure": "a calculated one from the Alexandria database"}, "ground_state": {"method": "r²SCAN+rVV10", "program": "dft", "energy_above_hull_meV_per_atom": 38, "band_gap_eV": 0.0, "band_gap_with_spin_orbit_eV": 0.0, "magnetic_order": "ferromagnetic", "kind_of_order_is_decided_in_this_method": false}, "notes_on_the_results": {"notes": ["It is a half-metal in HSE06: the minority spin has a gap of 0.59 eV, with the Fermi level about 0.2 eV above the gap's lower edge.", "In r²SCAN+rVV10 it isn't a half-metal.", "The remaining notes are on the crystal's structure and ground state.", "The crystal's strongest bonds, judged by their lengths, formed layers before its relaxation, and now form a three-dimensional network.", "The magnetic order is undecided, since the lowest states are too close to rank with confidence."]}, "run_times": {"this_property": ["HSE06 single point with band energies (12 atoms, 54 k-points, bands at 14 k-points, spin-polarised): 73 s on 16 vCPUs (Intel Xeon).", "HSE06 single point with band energies (12 atoms, 54 k-points, bands at 14 k-points, spin-polarised): 71 s on 32 vCPUs (Intel Xeon).", "PBEsol+U single point, 2 runs (12 atoms, 8 k-points, spin-polarised): 8 to 11 s each on 4 vCPUs (Intel Xeon).", "PBEsol+U search for the lowest filling of the orbitals (12 atoms, 8 k-points, spin-polarised, light settings): 10 s on 4 vCPUs (Intel Xeon).", "Together these used 59 vCPU-minutes."]}}